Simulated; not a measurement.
{"formula": "BaLaON", "space_group": "Pca2_1", "property": "elastic stiffness", "method": {"name": "r²SCAN, from the stresses under strains of about 1% with the atoms relaxed, at 0 K", "program": "dft", "known_error": "In our tests of r²SCAN on semiconductors and insulators without moments, the bulk modulus was typically 6% from the measured one (167 crystals), and the shear modulus 4%, mostly too high (57)."}, "notes": ["The constants are the independent ones, in Voigt's notation, with x along a and y in the plane of a and b.", "The first three moduli are a polycrystal's, as Hill's means of Reuss's and Voigt's bounds, and they give the sound speeds and the Debye temperature. The hydrostatic bulk modulus is a single crystal's, in the limit of zero pressure. The minimum conductivity is Cahill's estimate of what vibrations alone would carry in the same solid fully disordered, at high temperature, and isn't the crystal's.", "An elastically stable crystal can still have unstable vibrations.", "The remaining notes are on the crystal's structure and ground state.", "The gap in r²SCAN is typically 20 to 30% too narrow, by our tests."], "caution": "Some of these results are doubtful; see the notes after them.", "structure": {"cell": {"a": 7.524, "b": 8.709, "c": 5.713}, "sites": [["Ba", "4a", 0.084, 0.1315, 0], ["La", "4a", 0.0858, 0.6177, -0.0078], ["O", "4a", 0.068, 0.1403, 0.5288], ["N", "4a", 0.095, 0.6073, 0.5669]], "relaxed_in": "r²SCAN", "starting_structure": "a calculated one from the Open Quantum Materials Database"}, "values": {"bulk_modulus_GPa": 65.0, "shear_modulus_GPa": 14.8, "young_modulus_GPa": 41.3, "poisson_ratio": 0.39, "elastically_stable": true, "elastic_constants_GPa": {"C11": 98.6, "C12": 79.4, "C13": 61.2, "C22": 95.6, "C23": 58.7, "C33": 58.1, "C44": 31.6, "C55": 35.0, "C66": 7.7}, "density_g_per_cm3": 5.43, "hydrostatic_bulk_modulus_GPa": 57.7, "bulk_modulus_bounds_GPa": [57.7, 72.3], "shear_modulus_bounds_GPa": [11.2, 18.4], "universal_anisotropy_index": 3.4, "bulk_over_shear_modulus": 4.39, "young_moduli_along_x_y_z_GPa": [25.6, 27.3, 17.3], "linear_compressibilities_along_x_y_z_per_TPa": [-1.89, 0.63, 18.6], "longitudinal_sound_speed_km_per_s": 3.95, "transverse_sound_speed_km_per_s": 1.65, "mean_sound_speed_km_per_s": 1.87, "debye_temperature_K": 194, "minimum_lattice_thermal_conductivity_W_per_m_K": 0.49}, "ground_state": {"method": "r²SCAN", "program": "dft", "energy_above_hull_meV_per_atom": 52, "magnetic_order": "none"}, "notes_on_the_results": {"notes": ["The crystal is so anisotropic that its polycrystal's shear modulus, and what follows from that, is only a rough guide."]}, "run_times": {"this_property": ["r²SCAN relaxation in a fixed cell for the elastic constants, 7 runs (16 atoms, 48 k-points): from 19 s (4 steps) to 28 s (5 steps) on 16 vCPUs (AMD EPYC), summing to 2.8 min."]}}